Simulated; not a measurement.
{"formula": "ThCoAs", "space_group": "P-3m1", "property": "magnetic ground state among collinear orders", "method": {"name": "r²SCAN", "program": "dft", "known_error": "On metals of V to Ni other than oxides and halides in our tests, it told rightly whether a magnet has a net moment or is an antiferromagnet in 82 of 96, made strong magnets' net moments 14% too large on average, and gave moments to 13 of 22 that have no magnetic order. Its competing phases and elements may have used any of our builds. Put on one zero, their energies agreed within 0.13 meV per atom in nine of ten, but about one magnetic run in fifty ended in another state."}, "notes": ["The moments are spins alone, and a site's is that within a sphere whose radius is about 0.4 of its atom's shortest bond.", "A label such as Th2 counts that element's sites, in the structure's order.", "The values with spin–orbit coupling rest on a further run, with no atom moved and the spins started along c. All the others leave it out.", "r²SCAN puts the magnetic metals Cr, Fe and Co too low in energy beside many of their compounds, so one that has been made can seem unstable, most of all where that element is among its competing phases.", "Plain r²SCAN's moments in the antiferromagnetic metals that we tested were about right where the measured ones are large, but 1 to 2 μB too high where those are about 2 μB or less. Plain r²SCAN also gives moments, small or large, to many metals that have no magnetic order."], "caution": "Some of these results are doubtful; see the notes after them.", "structure": {"cell": {"a": 4.08, "c": 8.075}, "sites": [["Th", "1a", 0, 0, 0], ["Th", "1b", 0, 0, 0.5], ["Co", "2d", "1/3", "2/3", 0.2363], ["As", "2d", "1/3", "2/3", 0.741]], "relaxed_in": "r²SCAN", "starting_structure": "a calculated one from the Alexandria database"}, "values": {"magnetic_order": "antiferromagnetic", "kind_of_order_is_decided_in_this_method": false, "net_moment_μB_per_formula_unit": 0.0, "site_moments_μB": {"Th2": [0.11, -0.11], "Co": [0.54, -0.54]}, "with_spin_orbit": {"sizes_of_spin_moments_μB": {"Co": 0.48}}, "without_it_on_the_same_k_points": {"sizes_of_spin_moments_μB": {"Co": 0.52}}, "list_of_orders": [{"order": "the ground state's order (spins opposed in all of the Co–Co pairs at 4.48 Å)", "energy_meV_per_magnetic_atom": -0.8}, {"order": "no moments", "energy_meV_per_magnetic_atom": 0}]}, "ground_state": {"method": "r²SCAN", "program": "dft", "energy_above_hull_meV_per_atom": 156}, "notes_on_the_results": {"notes": ["By their coarse meshes of k-points, the list's energies can be several meV off.", "The magnetic order is undecided, since the lowest states are too close to rank with confidence. The values are for one of them. Spins are parallel out to 4.08 Å, and opposed in all of the Co–Co pairs at 4.49 Å and in none at 4.87 Å. The spins form (001) layers 3.8 to 4.3 Å apart, two up and two down. Only some starts reach its moments, and DFT often gives such a metal moments that the real one lacks, so this one's may not be real.", "This is the lowest state found from 11 collinear starts. The list's distances and energies, per Co, are from rougher runs with fewer k-points, on the structure relaxed from parallel spins. With the two compared states relaxed and with the full k-points, this state lies 1.0 meV per Co below the state without moments."]}}